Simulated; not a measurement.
{"formula": "K2NiBr6", "space_group": "Fm-3m", "property": "optical response and colour of a metal", "method": {"name": "r²SCAN+U+rVV10 (U = 2.4 eV on Ni)", "program": "dft", "known_error": "In our tests on 21 metals, its reflectance near 633 nm missed the measured one by 4 percentage points in the median, but by 19 to 28 in copper, TiN and AuAl₂, and in an earlier test by 38 in VN."}, "notes": ["The spectrum is that of independent particles, without local fields or spin–orbit coupling. The free electrons' damping isn't calculated, but taken as 0.1 eV. The transitions between bands are smeared by 0.1 eV, and their lifetimes, which would smooth peaks and dips, are left out.", "A reflectance is a flat surface's at normal incidence, and the colour is that of its mirror reflection in daylight. They and ε are means over polarisations. The film is free-standing and has that mean ε, and the sunlight is AM1.5G. The sphere is far smaller than the wavelength, and a value for a range is a mean over photon energy. The dip is the lowest clear local minimum from 390 to 750 nm, and its place is only rough.", "These are the figures of the magnetic order that is given, and can change much with that order. The plasma energy and colour can be far off if the moments are false.", "The lowest plasmon is taken as the first energy at which ε₁ rises through zero with an ε₂ under 2, or under 5 if that zero is sharp. The strongest peak of energy loss can lie far higher.", "The remaining notes are on the crystal's structure and ground state.", "r²SCAN+U+rVV10 can choose the wrong magnetic order, or give one to a crystal that really has none."], "caution": "The crystal's structure or ground state is in some doubt; see the notes after the results.", "values": {"unscreened_plasma_energy_of_free_electrons_eV": 1.75, "lowest_plasmon_eV": 1.54, "interband_onset_eV": null, "width_of_clear_window_above_plasmon_eV": 0.57, "reflectance_percent": {"450 nm": 18, "550 nm": 13, "633 nm": 6, "650 nm": 5}, "permittivity_at_633_nm": {"ε1": 2.5, "ε2": 0.64}, "dip_in_reflectance": {"wavelength_nm": 700, "reflectance_percent": 2}, "interband_ε2": {"0.5 eV": 19, "0.75 eV": 16, "1 eV": 8.0, "1.25 eV": 2.0, "1.5 eV": 0.98, "2 eV": 0.71, "3 eV": 2.3, "5 eV": 0.66}, "colour_CIELAB": {"L*": 42, "a*": -12, "b*": -12, "C*": 17}, "sunlight_absorbed_by_an_opaque_piece_percent": 72, "daylight_through_a_10_nm_film_percent": 82, "absorption_of_a_small_sphere_in_water_um2_per_um3": {"400 to 700 nm": 14, "700 to 1350 nm": 23}, "mean_interband_ε2_from_800_to_2500_nm": 9.0}, "structure": {"cell": {"a": 10.007}, "sites": [["K", "8c", 0.25, 0.25, 0.25], ["Ni", "4a", 0, 0, 0], ["Br", "24e", 0.2429, 0, 0]], "relaxed_in": "r²SCAN+U+rVV10 (U = 2.4 eV on Ni)", "starting_structure": "a calculated one from the Open Quantum Materials Database"}, "ground_state": {"method": "r²SCAN+U+rVV10", "program": "dft", "energy_above_hull_meV_per_atom": 110, "magnetic_order": "ferrimagnetic"}, "notes_on_the_results": {"notes": ["The mean ε₁ first rises through zero at 0.38 eV, but with an ε₂ of 13 that is too damped to count as a plasmon. The lowest zero that is sharp, or has little loss, is the plasmon at 1.54 eV.", "Up to 8 eV, the mean ε₂ of the transitions between bands has local peaks of 21 at 0.6 eV, 3.9 at 2.6 eV and 1.8 at 4.5 eV. It is already over 1 at 0.3 eV, the lowest energy that is looked at, so no onset is given. But it falls under 1 higher up. Counting only energies below 5 eV, it stays there longest from 1.47 eV, and that stretch ends at 2.11 eV. It stays under 1 from the plasmon up to 2.11 eV, which is a clear window of 0.57 eV.", "Between 0.5 and 5 eV, a small sphere of it in water absorbs with its most prominent peak at 1.28 eV, where its cross-section for each volume is 71 μm² per μm³ and ε is −3.1 + 1.8i. The sphere's plasmon needs ε₁ near −3.5 and a small ε₂.", "The remaining notes are on the crystal's structure and ground state.", "The crystal's relaxation began in space group I4/m with 9 atoms in the primitive cell, and ended within 0.03 Å of the higher symmetry of space group Fm-3m.", "The crystal comes out as a metal with its U, which suits insulators: a U favours moments, and an order of charges or orbitals that would open a gap can be missed."]}, "run_times": {"this_property": ["r²SCAN+U+rVV10 single point with independent-particle optics (9 atoms, 8×8×8 k-mesh, 114 bands, k·p interpolation between the k-points, spin-polarised): 74 s on 16 vCPUs (Intel Xeon)."]}}